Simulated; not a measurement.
{"film": "amorphous In–Zn oxide (In:Zn = 1:3)", "defect": "one added F", "series": "Added F atoms in amorphous In–Zn oxide (In:Zn = 1:3), from site to site", "method": "Plane-wave PAW DFT in our DFT code, at the one k-point (¼, ¼, ¼) and at the film's own fixed lattice. r²SCAN found the structures, with the middle of a smooth cutoff at 330 eV in the searches and then at 540 eV. HSE06, DD-PBE0 and HISS are single points at those structures, at 510 eV. DD-PBE0 has 1/ε∞ = 0.252 of exact exchange, by the film's calculated ε∞, and HISS is a double range-separated hybrid. An even number of electrons was relaxed without spin, and then tested for a lower magnetic state in r²SCAN, but not in the hybrids. \"HSE06, relaxed\" is no single point, but has each structure converged again in HSE06. At each charge DFT relaxed starting structures about the site. Where a first round of those gave a form of the wanted sort, with an even number of electrons, a learned potential proposed more. The lowest form of that sort was taken, which needn't be the lowest in the cell. Where hops were searched, it then settled, step by step, into any lower minimum that it reaches with its charge kept, either over less than 0.2 eV or, if that minimum is no hop away, by a way no higher than its lowest hop. The film wasn't annealed about it. Only the ion F⁻ was searched, between the film's atoms or in the place of an O that it pushes out. The first starts lay within about 3.5 Å of the chosen O, and were followed wherever they relaxed to. A formation energy has the Fermi level at the same method's conduction edge, counts F from ½F₂ at rest, and has Kumagai and Oba's correction for a charge's images. The edges are from a 2×2×2 mesh through Γ. Electrons that spread over more than a quarter of the atoms are the band's, and give no value. Atoms' charges and spins, lengths and harmonic wavenumbers are r²SCAN's, the last with all but the defect's own atoms held. A free energy adds the ideal gases, those atoms' modes and an O₂'s spin states, less the chosen O's three modes for each O of the film that those atoms include or replace, and no other change in the film's vibrations or edges. To see whether the glass itself had relaxed, each of r²SCAN's forms was undone and relaxed, which can miss a gain. A form one hop away wasn't, and may include one. It's the end of a hop that was recorded, and others may end lower. In, Ga and Zn count as bonded to O, F or N within 2.65, 2.35 and 2.5 Å, and to Cl within 0.35 more. Two anions are bonded within 2.1 Å, or 2.3 with Cl. A metal's count of O leaves out an added O₂. Its bond to O is broken or made if it passes that length by 0.15 Å on both sides. Coordinates are in Å from the middle of the defect's anions, or from the O that has most of a lone hole, as are a form's distances to the chosen site and to other forms. The film's change leaves out any atom that is added or taken out, with its bonds.", "film's_making": "The film is modelled by 7 cubic, periodic and stoichiometric cells of 153 atoms, with no surface and no hydrogen of their own. A learned potential cooled each from a melt, at 30 K/ps from 1,900 to 700 K, at no pressure. Most compositions were cooled more slowly, but those like this one then tend to crystallise. 3 more of this film's cells were dropped for beginning to crystallise. r²SCAN relaxed the cells to zero pressure, though a cube keeps a shear stress of about 1 GPa, and aged them: it put a vacancy (neutral, and +2) or a proton at each O, or a hydride beside each metal atom, relaxed, undid that and relaxed again, and kept any form that was over 0.04 eV lower with no O–O or metal–metal bond. A wider search can still find lower ones. A sputtered or ALD film isn't made so, and its structure may differ.", "known_errors": "At 30 sites of ten such defects in three compositions, r²SCAN's search was repeated with up to twice the starts and other random shakes. Of their 55 forms, 51 kept their energy within 0.05 eV. The other four differed by 0.3 to 0.5 eV (20 to 35% of r²SCAN's mean gap), two each way, so a search can miss a lower form. In cells four times as large, relaxed again in r²SCAN at the lower cutoff and with no new search, 55 formation energies moved by 0.13 eV, and 39 levels by 0.12 (root mean squares; both about 9% of that gap). Those of charged added O, of two holes and of two trapped electrons moved by up to 0.5. At the same structures, 16 r²SCAN levels differed in VASP by 0.04 eV, and 47 formation energies by 0.08 (root mean squares; 3 and 6% of that gap).", "lab_check": "No energy or level of this defect in an amorphous film was compared with a measurement, so those and their trends with composition are unchecked. In crystals, the enthalpies of making ZnF₂ and GaF₃ from their metals' oxides and F₂, with O₂ given off, were compared with measured ones, at 298 K and with r²SCAN's harmonic modes. HSE06's were 2.5% off (0.05 eV for each F; a root mean square), within our bar of 0.2 eV, r²SCAN's and DD-PBE0's 3%, and HISS's 6%. HSE06's gap of amorphous InGaZnO₄ is 21% under measured ones, and DD-PBE0's and HISS's are 8 to 9% over.", "cell": {"atoms": "In18 Zn54 O81", "side_Å": 12.35, "film's_density_g/cm³": 6.03}, "site": "cell 1, site 129, an O that was chosen at random, apart from its cell's others", "cell's_gap_eV": {"r²SCAN": 0.95, "HSE06": 2.07, "DD-PBE0": 2.78, "HISS": 2.97, "HSE06, relaxed": 2.12}, "calculated_static_permittivity_in_the_correction": 13.3, "charges": [{"charge": "−1", "starting_structures": "45", "it_is": "a fluoride ion", "its_anions": [{"atom": "F", "its_metals_(and_how_many_O_each_has)": "Zn at 1.96 Å (3 O), Zn at 2.05 Å (4 O)", "Bader_charge_e": -0.8}], "from_the_chosen_site_Å": 6.66, "film's_change": {"furthest_move": "O by 0.51 Å", "move_over_0.5_Å": "1 O", "bonds_broken": "1 Zn–O"}, "atoms_within_3.5_Å_xyz": "F 0.00 0.00 0.00; Zn 0.64 -1.22 1.40; Zn -0.98 1.55 -0.92; O 0.89 1.79 -1.74; O 2.72 -0.20 -0.28; O -2.74 0.33 -0.14; Zn 1.85 0.09 -2.08; O -1.17 -1.25 2.26; O 0.55 -2.79 0.19; O 1.41 1.76 1.78; In 2.15 2.11 -0.13; Zn 1.32 -2.44 -1.55; O -1.61 0.94 -2.65; Zn -0.15 2.96 1.58; Zn -2.68 -0.59 -1.97; In -2.91 -1.44 0.96; O 0.84 -1.25 -3.05; O -1.62 3.06 0.12", "its_own_atoms'_wavenumbers_cm⁻¹": [410, 223, 130], "formation_energy_eV": {"r²SCAN": -2.63, "HSE06": -2.61, "DD-PBE0": -2.93, "HISS": -3.31, "HSE06, relaxed": -2.63}, "of_which_the_images'_correction_in_r²SCAN_eV": 0.12, "to_add_for_a_free_energy_eV": {"against": "1 bar of F₂", "100 °C": 0.31, "250 °C": 0.42}}], "notes": ["At charge −1, this is the form into which it settled while its hops were searched, 0.19 eV under the first search's lowest in r²SCAN."], "note_on_the_runs": "A run of rough relaxations has up to four, with the time of all and the steps of the longest.", "run_times": ["rough r²SCAN relaxations of a search, in our DFT code, 14 runs (153 to 154 atoms): 121 to 1,810 s each on 4 vCPUs (AMD EPYC, Intel Xeon).", "relaxations with a learned potential, and not DFT (154 atoms): 6 s on one shared H100.", "r²SCAN relaxation and single point, in our DFT code, 3 runs (153 to 154 atoms): 197 to 347 s each on 8 vCPUs (AMD EPYC, Intel Xeon).", "single points in HSE06, DD-PBE0, HISS, with the search for lower states, in our DFT code, 2 runs (154 atoms): 38 to 42 s each on one H100.", "HSE06 relaxation and single point, in our DFT code, 2 runs (154 atoms): 20 to 27 s each on one H100.", "r²SCAN force constants by finite differences, in our DFT code, 3 runs (153 to 154 atoms): 203 to 518 s each on 8 vCPUs (AMD EPYC, Intel Xeon).", "the molecule F₂ in each method, with its modes, in our DFT code (2 atoms): 129 s on 8 vCPUs (AMD EPYC).", "rough r²SCAN relaxations of a search, in our DFT code (153 atoms): 41 s on 8 vCPUs (AMD EPYC).", "r²SCAN relaxation and single point, in our DFT code (153 atoms): 15 s on one H200.", "single points in HSE06, DD-PBE0, HISS, with the search for lower states, in our DFT code (153 atoms): 46 s on one H200.", "HSE06 relaxation and single point, in our DFT code (153 atoms): 18 s on one H200.", "single points in r²SCAN, HSE06, DD-PBE0, HISS, with the search for lower states, in our DFT code (153 atoms): 107 s on one H200.", "single points in HSE06, with the search for lower states, in our DFT code (153 atoms): 33 s on one H200."]}